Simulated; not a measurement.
{"formula": "BTe3O3F15", "space_group": "P6_3/m", "property": "Bader charges", "method": {"name": "r²SCAN+rVV10, with Bader's analysis of the density", "program": "our DFT code", "known_error": "In our tests on over 100 crystals, our DFT code's and VASP's mean charges of an element differed by 0.01 e in the median, and by about 0.3 e at most, in perchlorates, where our DFT code's match a calculation with all the electrons."}, "notes": ["A Bader charge is not an oxidation state: in a salt it's usually smaller, and in an alloy it also counts how the atoms share the space.", "Our own script averages the atoms' charges, and gives any maximum of the density on a bond between two like atoms of a non-metal or metalloid to those atoms.", "The values leave out spin–orbit coupling.", "The remaining notes are on the crystal's structure and ground state.", "In a crystal of molecules, the gap in r²SCAN+rVV10 was typically 35 to 45% narrower than by G₀W₀ in our tests."], "values": {"mean_charges_e": {"B": 2.44, "Te": 3.83, "O": -1.38, "F": -0.65}, "mean_basin_volumes_Å3": {"B": 1.7, "Te": 7.6, "O": 14.9, "F": 14.8}}, "structure": {"cell": {"a": 9.01, "c": 8.591}, "sites": [["B", "2c", "1/3", "2/3", 0.25], ["Te", "6h", -0.0091, 0.3526, 0.25], ["O", "6h", 0.1582, 0.5881, 0.25], ["F", "6h", 0.3044, 0.1782, 0.25], ["F", "12i", 0.1026, 0.3031, 0.0971], ["F", "12i", 0.1293, 0.6045, 0.6007]], "relaxed_in": "r²SCAN+rVV10", "starting_structure": "a measured one from the Crystallography Open Database"}, "ground_state": {"method": "r²SCAN+rVV10", "program": "our DFT code", "energy_above_hull_meV_per_atom": 3, "magnetic_order": "none"}, "notes_on_the_results": {"notes": ["The basins leave out 4% of the cell, where the density is under 0.001 electrons per bohr³.", "The remaining notes are on the crystal's structure and ground state.", "Its volume ends 11% smaller and its cell's c ends 7% shorter than in the measured structure from which it began. The calculation leaves out thermal and zero-point expansion."]}, "run_times": {"this_property": ["Our DFT code, r²SCAN+rVV10 single point with Bader charges (44 atoms, 80 k-points): 13 s on 16 vCPUs (AMD EPYC)."]}}